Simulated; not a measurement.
{"formula": "Ba2Ca2SbAsO", "space_group": "I4mm", "property": "lattice thermal conductivity", "of": {"temperature_K": 600}, "method": {"name": "the phonons' Boltzmann equation with three-phonon, four-phonon and isotope scattering, and wave-like tunnelling between branches, on forces from r²SCAN+rVV10", "program": "The DFT code, phono3py 4.13 and FourPhonon 1.3, with our own scripts for the force constants", "known_error": "In our test of r²SCAN near 300 K on 7 crystals with such strongly damped phonons, it was typically a factor of 1.4 from the measured value, and mostly too low."}, "notes": ["Sb and As are ordered here on sites with like surroundings, over which a real sample may mix them at random. The conductivity is the ordered model's. Scattering by disorder is left out, so the disordered alloy's may be several times lower, above all where it mixes unlike masses.", "The conductivity is a mean over directions, for the perfect lattice as it is at 0 K, whether or not that survives to this temperature.", "The force constants were fitted to the forces in 148 randomly displaced supercells, with Born charges found by perturbation theory with r²SCAN.", "The strongest bonds set the cubic forces' share, which says little of a loosely held atom.", "The carriers' medians are weighted by the heat that each mode carries, and that of the free path needn't be the product of the other two. These medians follow whichever modes still carry the heat, so more scattering can raise them.", "The carriers' speed along a direction is only its part that way, and the figures that name no direction are of the mean.", "Branches are counted from the lowest at each wavevector.", "The phonons' mesh has 1,350 wavevectors, and a listed mode's share of the heat is that of all its equivalent wavevectors together. The modes nearest Γ also stand for the longer waves that the mesh misses, so their shares, and those of the lowest frequencies, depend on the mesh.", "Tunnelling between branches is in the conductivity, and is left out of the shares of the heat and of the medians.", "An element's sites are numbered in the order in which the structure lists them.", "Wavevectors q are in the reciprocal axes of the conventional cell.", "The values leave out spin–orbit coupling.", "The remaining notes are on the crystal's structure and ground state.", "Without spin–orbit coupling, a narrow gap in r²SCAN+rVV10 of a compound of Sb, Te, Hg or Tl can be too wide as well as too narrow.", "With spin–orbit coupling a gap in r²SCAN+rVV10 is usually too narrow, so it needn't be nearer the real one than the gap without."], "caution": "Some of these results are doubtful; see the notes after them.", "values": {"conductivity_W_per_m_K": 1.6, "conductivity_by_axis_W_per_m_K": {"a": 1.9, "b": 1.9, "c": 0.89}, "isotopically_pure_conductivity_W_per_m_K": 1.6, "conductivity_in_100_nm_grains_W_per_m_K": 1.2, "conductivity_by_axis_within_one_100_nm_grain_W_per_m_K": {"a": 1.5, "b": 1.5, "c": 0.52}, "frequency_below_which_heat_is_carried_in_100_nm_grains_cm-1": {"50%": 53, "90%": 212}, "percent_of_heat_by_the_lowest_three_branches_in_100_nm_grains": 56, "lattice_thermal_diffusivity_mm2_per_s": 1.1, "isochoric_heat_capacity_MJ_per_m3_K": 1.44, "heat_carriers": {"median_free_path_nm": 19, "median_speed_km_per_s": 2.3, "median_lifetime_ps": 7.7, "percent_of_heat_capacity_that_carries_half_the_heat": 0.79}, "heat_carriers_along_the_best_direction": {"median_speed_km_per_s": 2.0, "median_lifetime_ps": 5.1, "percent_of_heat_capacity_that_carries_half_the_heat": 0.72}, "heat_carriers_along_the_worst_direction": {"median_speed_km_per_s": 2.0, "median_lifetime_ps": 16, "percent_of_heat_capacity_that_carries_half_the_heat": 0.06}, "frequency_below_which_heat_is_carried_cm-1": {"50%": 37, "90%": 184}, "percent_of_heat_by_frequency_cm-1": {"0 to 25": 32, "25 to 50": 29, "50 to 75": 13, "75 to 100": 6, "100 to 125": 2, "125 to 150": 3, "150 to 175": 3, "175 to 200": 2, "200 to 225": 3, "225 to 250": 1, "over 250": 5}, "percent_of_heat_by_branch": {"1": 28, "2": 22, "3": 18, "4": 5, "5": 6, "6": 1, "7 to 21": 20}, "modes_that_carry_the_most_heat": [{"branch": 1, "at": "q = (1/15, 0, 0)", "equivalent_wavevectors": 4, "frequency_cm-1": 10, "speed_km_per_s": 2.3, "lifetime_ps": 170, "percent_of_heat": 6.0}, {"branch": 3, "at": "q = (1/15, 0, 0)", "equivalent_wavevectors": 4, "frequency_cm-1": 20, "speed_km_per_s": 4.3, "lifetime_ps": 37, "percent_of_heat": 4.7}, {"branch": 3, "at": "q = (1/15, 0, 1/3)", "equivalent_wavevectors": 8, "frequency_cm-1": 31, "speed_km_per_s": 3.8, "lifetime_ps": 16, "percent_of_heat": 3.5}, {"branch": 2, "at": "q = (0, 0, 1/3)", "equivalent_wavevectors": 2, "frequency_cm-1": 14, "speed_km_per_s": 2.0, "lifetime_ps": 150, "percent_of_heat": 3.1}, {"branch": 1, "at": "q = (0, 0, 1/3)", "equivalent_wavevectors": 2, "frequency_cm-1": 14, "speed_km_per_s": 2.0, "lifetime_ps": 150, "percent_of_heat": 3.1}, {"branch": 2, "at": "q = (1/15, 0, 1/3)", "equivalent_wavevectors": 8, "frequency_cm-1": 21, "speed_km_per_s": 2.8, "lifetime_ps": 22, "percent_of_heat": 2.6}, {"branch": 2, "at": "q = (1/15, 0, 0)", "equivalent_wavevectors": 4, "frequency_cm-1": 16, "speed_km_per_s": 3.3, "lifetime_ps": 33, "percent_of_heat": 2.4}, {"branch": 1, "at": "q = (1/15, 1/15, 0)", "equivalent_wavevectors": 4, "frequency_cm-1": 15, "speed_km_per_s": 2.3, "lifetime_ps": 66, "percent_of_heat": 2.2}], "heat_capacity_weighted_anharmonic_linewidth_percent_of_frequency": 5.8, "cubic_forces_at_classical_thermal_displacements_percent_of_harmonic": 23, "four_phonon_percent_of_heat_carrying_phonons_scattering": 15, "tunnelling_percent_of_conductivity": 10}, "structure": {"cell": {"a": 4.783, "c": 17.33}, "sites": [["Ba", "2a", 0, 0, 0], ["Ba", "2a", 0, 0, 0.3365], ["Ca", "4b", 0, 0.5, 0.1602], ["Sb", "2a", 0, 0, 0.7908], ["As", "2a", 0, 0, 0.5398], ["O", "2a", 0, 0, 0.1581]], "relaxed_in": "r²SCAN+rVV10", "starting_structure": "a calculated one from the Open Quantum Materials Database"}, "ground_state": {"method": "r²SCAN+rVV10", "program": "dft", "energy_above_hull_meV_per_atom": 8, "magnetic_order": "none"}, "notes_on_the_results": {"notes": ["The conductivity would be 19% higher without four-phonon scattering, and 1% lower in the relaxation-time approximation.", "Our own correction for the longest sound waves, which phono3py's mesh samples poorly, gives 13% of the conductivity.", "The grains' walls are taken to scatter every phonon. The conductivity in grains includes 0.15 W/(m K) of tunnelling, which was calculated again with the walls' scattering added to the modes' widths. The values by axis within one grain include tunnelling.", "Tunnelling isn't calculated again for the mean values without four-phonon scattering and with one isotope of each element, but is held at 0.15 W/(m K).", "By the fitted force constants, the lowest optical mode at Γ is 64 cm⁻¹, moving the atoms mostly perpendicular to c, with 71% of its kinetic energy on Ba (49% on Ba1 and 22% on Ba2) and 22% on Sb; and the lowest mode of the waves that double the cell, at the zone-boundary point q = (0, 0, 1), is 31 cm⁻¹, moving the atoms mostly perpendicular to c, with 40% of its kinetic energy on Ba (21% on Ba2 and 19% on Ba1), 26% on Sb, 16% on Ca and 14% on As. Under 40 cm⁻¹ the fit can be off by tens of cm⁻¹, and can hide a weak instability. A mode can be low because its atoms are heavy, so these shares needn't show which atom is held most loosely.", "At 600 K its phonons are strongly damped. Heat then also shifts their frequencies, which is left out, and can change the value by a third or more.", "A separate calculation of its harmonic spectrum, by frozen waves, found no imaginary mode at its own wavevectors."]}, "run_times": {"this_property": ["Drawing of randomly displaced supercells: 1 s on 4 vCPUs (AMD EPYC).", "r²SCAN+rVV10 single point, 84 runs: from 9 s (28 atoms, 12 k-points) to 24 s (35 atoms, 3×3×3 k-mesh) on 16 vCPUs, summing to 16 min.", "r²SCAN+rVV10 single point, 68 runs: from 17 s (21 atoms, 12 k-points) to 26 s (28 atoms, 8 k-points) on 4 vCPUs (AMD EPYC), summing to 25 min.", "r²SCAN DFPT permittivity and Born charges with their ground state (7 atoms, 243 k-points, further k-points of its own for the field's response): 41 s on 16 vCPUs (AMD EPYC).", "phono3py and FourPhonon, phonon Boltzmann transport with three-phonon scattering and randomly sampled four-phonon processes, after a fit of force constants to given forces (7 atoms, 1,350 three-phonon q-points): 4.3 min on 16 vCPUs (AMD EPYC).", "Together these used 7.3 vCPU-hours."]}}